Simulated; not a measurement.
{"material": "HfAu3", "space_group": "Pmmn (59)", "method": "Plane-wave PAW DFT in our DFT code, on a perfect, fully ordered crystal, which may really be disordered, or stable only at another pressure or temperature. The main method, r²SCAN, relaxed it at 0 K within its space group, and searched its primitive cell for a lower electronic or magnetic state. Its Fermi surface is in r²SCAN, PBEsol, LAK (the meta-GGA of Lebeda, Aschebrock and Kümmel), HSE06 and r²SCAN with spin–orbit coupling, all from that structure and any moments, with no further search. Spin–orbit coupling is left out unless it's named. The interpolated bands were cut into sheets at a row of energies, for a thermal mean at 295 K, and Chambers's formula was summed over the electrons' semiclassical orbits on them, without magnetic breakdown. Except in any section on phonons, the scattering isn't calculated. Every state is assumed to have either the same mean free path λ or the same relaxation time, whose size then cancels from the weak-field Hall coefficient. In r²SCAN, PBEsol, LAK, HSE06 and r²SCAN with spin–orbit coupling the sheets are the program's coarser ones, since the run with the usual ones failed. The Hall tensors for assumed scattering in r²SCAN, PBEsol, LAK, HSE06 and r²SCAN with spin–orbit coupling, at 295 K, and any bands' parts of them, come instead from further runs, in which our own code summed the weak-field limit of Chambers's formula over the sheets' triangles, with no orbits. Those sheets were cut at the usual accuracy, though in PBEsol, LAK, HSE06 and r²SCAN with spin–orbit coupling without the program's optional refinement.", "definitions": "The Hall tensor R is that of E = (R B) × J, and is negative for electrons. Its mean is a third of its trace. The Hall density is 1/|eR|, from that mean, and counts the carriers only for a single round pocket. ρλ is the resistivity times an equal path, and its mean is that of the mean conductivity. The Hall mobility is the size of the mean R over the mean resistivity, so in an anisotropic metal it mixes directions. It's left out where the anisotropy is extreme, or puts it above the mobility for every choice of axes. The ballistic conductance is per area of the named plane. x lies along a, y in the plane of a and b, and z at right angles to both.", "tests": "Our tests, as shares of a Hall tensor's largest component (or of 0.5e-10 m³/C, if that is more), for assumed scattering: in the main method, finer meshes and sheets moved about 4,000 metals' tensors at 0 K by a median 0.3%, about one in 100 by over 10%, and the worst by 56%. Our own sum over the triangles stands in for the orbits where the usual sheets failed, where ρλ differs over tenfold between directions, or where the tensors at 0 and 295 K lie very far apart. In PBEsol, VASP with BoltzTraP2 repeated 131 cells of up to 8 atoms within a median 2.5% for equal paths and 5% for equal times, though a tenth were over about 20% off, and the worst 73%. The finer settings moved the mean transverse magnetoresistance at 100 T nm by a median 0.3% of itself and up to 20%, where it's over 0.001%. HSE06's k-mesh is twice as coarse as the others', and neither it nor the phonons' meshes were tested.", "lab_check": "Our Hall coefficients missed their lab check, which was fixed beforehand for equal paths. In 15 nonmagnetic compounds at room temperature, two of them silicides and none an aluminide, the main method's differed from the measured ones by a median 59%, with one sign wrong, and 5 of 14 elements' signs were wrong too. For equal times the compounds' differed by 57%, with no sign wrong. With the phonons' own scattering they differed by 39%, with no sign wrong, in the 14 that gave a value. Most of the measurements are of films or were read off figures, and three doubtful ones were left out. Other studies of three of our worst misses, which we looked for only afterwards, differ from those used by up to tenfold and lie nearer to ours, so these figures may overstate our errors up to twofold.", "series": ["The Au–Hf system: Hall coefficients", "Crystals in Pmmn with 2+4 Au and 2 X in the primitive cell: Hall coefficients"], "doubts": ["Some of these results are doubtful; see the notes after them."], "with_the_phonons'_scattering": {"method": "The linearised Boltzmann equation was solved at 295 K, at each functional's own 0 K lattice and without spin–orbit coupling, with harmonic phonons and their couplings from density-functional perturbation theory. It leaves out thermal expansion, anharmonicity, defects and all other scattering. The mean free path is ρλ over the resistivity, averaged over three axes.", "by_method": {"r²SCAN": {"Hall_coefficient_1e-10_m3_C": {"field along a": -3.6, "field along b": -1.27, "field along c": -1.17, "mean": -2.01}, "resistivity_uohm_cm": {"along a": 21.7, "along b": 14.4, "along c": 34.3, "mean": 20.8}, "mean_free_path_nm": 6.82, "Hall_mobility_cm2_V_s": 9.7, "cell_lengths_A": [4.823, 6.061, 4.916]}}, "the_resistivity's_lab_check": "This method missed its lab check. At room temperature the main method differed from the measured phonon-limited resistivities of 10 compounds by a factor of 1.6 on average (7 too low). Studies of one compound can differ by 70%. It differed from 16 less certain values, most of which include defects' resistance, by a factor of 1.9 on average (15 too low)."}, "Hall_coefficient_at_295_K_for_assumed_scattering_1e-10_m3_C": {"r²SCAN": {"equal_mean_free_paths": {"field along a": -0.95, "field along b": 0.012, "field along c": 0.545, "mean": -0.131}, "equal_relaxation_times": {"field along a": -3.77, "field along b": -1.23, "field along c": -1.3, "mean": -2.1}}, "PBEsol": {"equal_mean_free_paths": {"field along a": -1.13, "field along b": 0.046, "field along c": 0.688, "mean": -0.133}, "equal_relaxation_times": {"field along a": -3.94, "field along b": -1.2, "field along c": -1.11, "mean": -2.08}}, "LAK": {"equal_mean_free_paths": {"field along a": -1.14, "field along b": -0.141, "field along c": 0.486, "mean": -0.264}, "equal_relaxation_times": {"field along a": -3.78, "field along b": -1.46, "field along c": -1.07, "mean": -2.1}}, "HSE06": {"equal_mean_free_paths": {"field along a": -1.42, "field along b": 0.348, "field along c": 0.906, "mean": -0.056}, "equal_relaxation_times": {"field along a": -3.71, "field along b": -0.769, "field along c": -1.03, "mean": -1.84}}, "r²SCAN with spin–orbit coupling": {"equal_mean_free_paths": {"field along a": -1.73, "field along b": 0.194, "field along c": 0.334, "mean": -0.401}, "equal_relaxation_times": {"field along a": -3.99, "field along b": -0.961, "field along c": -1.07, "mean": -2.01}}}, "its_mean_for_equal_paths": {"sign": "All 5 methods with a value have it negative, though they share that assumption.", "range_across_methods_1e-10_m3_C": 0.345, "as_percent_of_their_mean_size": 180.0}, "from_that_mean": {"r²SCAN": {"sign": "as of electrons", "Hall_density_1e22_per_cm3": 47.6, "Hall_density_per_atom": 8.55, "Hall_mobility_for_each_nm_of_path_cm2_V_s": 0.0929}, "PBEsol": {"sign": "as of electrons", "Hall_density_1e22_per_cm3": 46.9, "Hall_density_per_atom": 8.43, "Hall_mobility_for_each_nm_of_path_cm2_V_s": 0.0936}, "LAK": {"sign": "as of electrons", "Hall_density_1e22_per_cm3": 23.6, "Hall_density_per_atom": 4.25, "Hall_mobility_for_each_nm_of_path_cm2_V_s": 0.188}, "r²SCAN with spin–orbit coupling": {"sign": "as of electrons", "Hall_density_1e22_per_cm3": 15.6, "Hall_density_per_atom": 2.79, "Hall_mobility_for_each_nm_of_path_cm2_V_s": 0.268}}, "by_band_in_r²SCAN_for_equal_paths": {"about": "The bands near the Fermi level, upwards in energy, but for those with next to no part. Two that a screw axis sticks together on a face of the zone count as one.", "bands": [{"percent_of_the_conductivity": 0.0, "part_of_the_mean_Hall_coefficient_1e-10_m3_C": 0.018}, {"percent_of_the_conductivity": 94.7, "part_of_the_mean_Hall_coefficient_1e-10_m3_C": 0.826}, {"percent_of_the_conductivity": 5.3, "part_of_the_mean_Hall_coefficient_1e-10_m3_C": -0.976}]}, "magnetoresistance": {"about": "The rise of the resistivity in a field, in % and to no finer than 0.001, for equal paths. It depends only on the field times the path. A mean is over fields and currents along x, y and z. These values have no lab check.", "transverse_mean": {"r²SCAN": {"100 T nm": 1.8, "1000 T nm": 38.0}, "PBEsol": {"100 T nm": 1.8, "1000 T nm": 37.0}, "LAK": {"100 T nm": 1.8, "1000 T nm": 38.0}, "HSE06": {"100 T nm": 1.7, "1000 T nm": 34.0}, "r²SCAN with spin–orbit coupling": {"100 T nm": 1.9, "1000 T nm": 41.0}}, "longitudinal_mean": {"r²SCAN": {"100 T nm": 0.87, "1000 T nm": 14.0}, "PBEsol": {"100 T nm": 0.89, "1000 T nm": 14.0}, "LAK": {"100 T nm": 0.86, "1000 T nm": 15.0}, "HSE06": {"100 T nm": 0.84, "1000 T nm": 13.0}, "r²SCAN with spin–orbit coupling": {"100 T nm": 0.73, "1000 T nm": 12.0}}, "in_r²SCAN_at_100_T_nm": {"field along x": {"current along x": 0.87, "current along y": 1.2, "current along z": 2.0}, "field along y": {"current along x": 0.87, "current along y": 0.69, "current along z": 1.4}, "field along z": {"current along x": 2.8, "current along y": 2.9, "current along z": 1.1}}}, "Fermi_surface": {"r²SCAN": {"rho_lambda_1e-16_ohm_m2": {"along a": 16.2, "along b": 9.45, "along c": 22.2, "mean": 14.1}, "mean_speed_1e5_m_s": 6.52, "ballistic_conductance_1e15_S_m2": {"(001)": 0.368, "(100)": 0.491, "(010)": 0.697, "(110)": 0.555, "(101)": 0.462, "(011)": 0.547, "(111)": 0.513}}, "PBEsol": {"rho_lambda_1e-16_ohm_m2": {"along a": 16.5, "along b": 9.43, "along c": 22.5, "mean": 14.2}, "mean_speed_1e5_m_s": 6.2, "ballistic_conductance_1e15_S_m2": {"(001)": 0.363, "(100)": 0.485, "(010)": 0.696, "(110)": 0.55, "(101)": 0.457, "(011)": 0.545, "(111)": 0.509}}, "LAK": {"rho_lambda_1e-16_ohm_m2": {"along a": 16.0, "along b": 9.5, "along c": 21.9, "mean": 14.1}, "mean_speed_1e5_m_s": 6.64, "ballistic_conductance_1e15_S_m2": {"(001)": 0.373, "(100)": 0.496, "(010)": 0.696, "(110)": 0.557, "(101)": 0.466, "(011)": 0.548, "(111)": 0.516}}, "HSE06": {"rho_lambda_1e-16_ohm_m2": {"along a": 16.8, "along b": 9.7, "along c": 23.5, "mean": 14.6}, "mean_speed_1e5_m_s": 7.5, "ballistic_conductance_1e15_S_m2": {"(001)": 0.346, "(100)": 0.475, "(010)": 0.678, "(110)": 0.535, "(101)": 0.445, "(011)": 0.529, "(111)": 0.493}}, "r²SCAN with spin–orbit coupling": {"rho_lambda_1e-16_ohm_m2": {"along a": 17.0, "along b": 10.1, "along c": 23.7, "mean": 15.0}, "mean_speed_1e5_m_s": 6.33, "ballistic_conductance_1e15_S_m2": {"(001)": 0.341, "(100)": 0.462, "(010)": 0.65, "(110)": 0.526, "(101)": 0.436, "(011)": 0.514, "(111)": 0.486}}}, "at_0_K": {"Hall_coefficient_1e-10_m3_C": {"r²SCAN": {"equal_mean_free_paths": {"field along a": -0.659, "field along b": 0.189, "field along c": 0.874, "mean": 0.135}, "equal_relaxation_times": {"field along a": -3.76, "field along b": -1.19, "field along c": -1.23, "mean": -2.06}}}, "largest_change_of_a_component_with_finer_meshes_and_sheets_in_r²SCAN": {"equal_mean_free_paths": {"1e-10_m3_C": 0.001, "percent_of_the_largest_component": 0.2}, "equal_relaxation_times": {"1e-10_m3_C": 0.004, "percent_of_the_largest_component": 0.1}}}, "copper_calculated_likewise": {"Hall_coefficient_at_295_K_1e-10_m3_C": {"with_the_phonons'_scattering": {"r²SCAN": -0.399, "PBEsol": -0.389, "RPBE": -0.477}, "equal_mean_free_paths": {"r²SCAN": -0.357, "PBEsol": -0.358, "LAK": -0.35, "HSE06": -0.375}, "equal_relaxation_times": {"r²SCAN": -0.452, "PBEsol": -0.453, "LAK": -0.444, "HSE06": -0.472}}, "transverse_magnetoresistance_at_100_T_nm_percent": {"r²SCAN": 0.027, "PBEsol": 0.027, "LAK": 0.027, "HSE06": 0.028}}, "structure_in_r²SCAN": {"conventional_cell": {"lengths_A": [4.8232, 6.0609, 4.9156], "angles_deg": [90.0, 90.0, 90.0]}, "primitive_vectors_A": [[4.8232, 0.0, 0.0], [0.0, 6.0609, 0.0], [0.0, 0.0, 4.9156]], "fractional_sites": [["Hf", 0.0, 0.0, 0.1604], ["Hf", 0.5, 0.5, 0.8396], ["Au", 0.0, 0.5, 0.1559], ["Au", 0.5, 0.0, 0.8441], ["Au", 0.0, 0.2519, 0.6636], ["Au", 0.0, 0.7481, 0.6636], ["Au", 0.5, 0.7519, 0.3364], ["Au", 0.5, 0.2481, 0.3364]]}, "notes_on_the_results": {"doubts": ["In HSE06 the program warned of a possible lower state, with a gap or unpaired spins, though true metals can get that warning too. None was searched for.", "For a field along at least one axis, the Hall coefficient's sign depends on the scattering.", "In r²SCAN its bands' parts of the mean Hall coefficient for equal paths nearly cancel, so unequal scattering could change even its sign.", "In r²SCAN its ρλ differs 2.3-fold between directions, so a polycrystal's Hall coefficient can lie far from this mean."]}, "run_times": ["r²SCAN relaxation of the crystal, with a search for lower electronic states, in our DFT code (8 atoms): 253 s on 32 vCPUs (Intel Xeon).", "r²SCAN Fermi sheets at 295 K, with their orbits in a magnetic field, in our DFT code, in which at least one calculation stopped for want of memory: 54 s on 16 vCPUs (AMD EPYC 9R45).", "r²SCAN Fermi sheets at 295 K, with their orbits in a magnetic field, in our DFT code (8 atoms): 144 s on 16 vCPUs (Intel Xeon).", "r²SCAN Fermi sheets at 0 K, with their orbits in a magnetic field, in our DFT code, 2 runs (8 atoms): 33 to 77 s each on 16 vCPUs (AMD EPYC).", "PBEsol Fermi sheets at 295 K, with their orbits in a magnetic field, in our DFT code, in which at least one calculation stopped for want of memory: 206 s on 16 vCPUs (Intel Xeon).", "PBEsol Fermi sheets at 295 K, with their orbits in a magnetic field, in our DFT code (8 atoms): 52 s on 16 vCPUs (AMD EPYC).", "LAK Fermi sheets at 295 K, with their orbits in a magnetic field, in our DFT code, in which at least one calculation stopped for want of memory: 56 s on 16 vCPUs (AMD EPYC 9R45).", "LAK Fermi sheets at 295 K, with their orbits in a magnetic field, in our DFT code (8 atoms): 75 s on 16 vCPUs (Intel Xeon).", "HSE06 Fermi sheets at 295 K, with their orbits in a magnetic field, in our DFT code, in which at least one calculation stopped for want of memory: 122 s on 16 vCPUs (AMD EPYC 9R45).", "HSE06 Fermi sheets at 295 K, with their orbits in a magnetic field, in our DFT code (8 atoms): 80 s on 16 vCPUs (AMD EPYC).", "r²SCAN with spin–orbit coupling Fermi sheets at 295 K, with their orbits in a magnetic field, in our DFT code, in which at least one calculation stopped for want of memory: 206 s on 16 vCPUs (AMD EPYC).", "r²SCAN with spin–orbit coupling Fermi sheets at 295 K, with their orbits in a magnetic field, in our DFT code (8 atoms): 154 s on 16 vCPUs (AMD EPYC 9755).", "r²SCAN phonons and their Hall coefficient, in our DFT code (8 atoms): 1,887 s on 32 vCPUs (AMD EPYC).", "r²SCAN Fermi sheets at 295 K, for the sum over their triangles, in our DFT code (8 atoms): 223 s on 16 vCPUs (AMD EPYC).", "PBEsol Fermi sheets at 295 K, for the sum over their triangles, in our DFT code (8 atoms): 32 s on 16 vCPUs (AMD EPYC).", "LAK Fermi sheets at 295 K, for the sum over their triangles, in our DFT code (8 atoms): 96 s on 16 vCPUs (Intel Xeon).", "HSE06 Fermi sheets at 295 K, for the sum over their triangles, in our DFT code (8 atoms): 96 s on 16 vCPUs (AMD EPYC).", "r²SCAN with spin–orbit coupling Fermi sheets at 295 K, for the sum over their triangles, in our DFT code (8 atoms): 159 s on 16 vCPUs (AMD EPYC)."]}